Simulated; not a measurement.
{"formula": "ZnAl2S4", "space_group": "P-42m", "property": "elastic stiffness", "method": {"name": "r²SCAN, from the stresses under strains of about 1% with the atoms relaxed, at 0 K", "program": "dft", "known_error": "In our tests of r²SCAN on semiconductors and insulators without moments, the bulk modulus was typically 6% from the measured one (167 crystals), and the shear modulus 4%, mostly too high (57)."}, "notes": ["The constants are the independent ones, in Voigt's notation, with x along a and y in the plane of a and b.", "The first three moduli are a polycrystal's, as Hill's means of Reuss's and Voigt's bounds, and they give the sound speeds and the Debye temperature. The hydrostatic bulk modulus is a single crystal's, in the limit of zero pressure. The minimum conductivity is Cahill's estimate of what vibrations alone would carry in the same solid fully disordered, at high temperature, and isn't the crystal's.", "An elastically stable crystal can still have unstable vibrations.", "The remaining notes are on the crystal's structure and ground state.", "The gap in r²SCAN is typically 20 to 30% too narrow, by our tests."], "values": {"bulk_modulus_GPa": 59.2, "shear_modulus_GPa": 34.3, "young_modulus_GPa": 86.3, "poisson_ratio": 0.26, "elastically_stable": true, "elastic_constants_GPa": {"C11": 89.0, "C12": 54.4, "C13": 41.2, "C33": 83.7, "C44": 44.3, "C66": 58.4}, "density_g_per_cm3": 2.85, "hydrostatic_bulk_modulus_GPa": 59.0, "bulk_modulus_bounds_GPa": [59.0, 59.5], "shear_modulus_bounds_GPa": [30.9, 37.7], "universal_anisotropy_index": 1.1, "bulk_over_shear_modulus": 1.73, "young_moduli_along_x_y_z_GPa": [51.8, 51.8, 60.0], "linear_compressibilities_along_x_y_z_per_TPa": [4.94, 4.94, 7.09], "longitudinal_sound_speed_km_per_s": 6.07, "transverse_sound_speed_km_per_s": 3.47, "mean_sound_speed_km_per_s": 3.85, "debye_temperature_K": 419, "minimum_lattice_thermal_conductivity_W_per_m_K": 0.96}, "measured": ["Measured on ZnAl2S4 (P63mc): density 2.6 g/cm³.", "Measured on ZnAl2S4 (wurtzite, P63mc): density 2.65 g/cm³ (experimental density).", "Measured on ZnAl2S4 (β', P63mc): density 2.63 g/cm³ (298 K)."], "structure": {"cell": {"a": 5.178, "c": 5.374}, "sites": [["Zn", "1a", 0, 0, 0], ["Al", "2f", 0.5, 0, 0.5], ["S", "4n", 0.2607, 0.2607, 0.2507]], "relaxed_in": "r²SCAN", "starting_structure": "a calculated one from the Alexandria database"}, "ground_state": {"method": "r²SCAN", "program": "dft", "energy_above_hull_meV_per_atom": 16, "magnetic_order": "none"}, "notes_on_the_results": {"notes": ["The remaining notes are on the crystal's structure and ground state.", "The crystal lies 16 meV per atom above another structure of this formula, a measured one (COD 2310489) in space group Fd-3m."]}, "run_times": {"this_property": ["r²SCAN relaxation in a fixed cell for the elastic constants, 4 runs (7 atoms, 128 k-points, 4 steps): 21 to 27 s each on 4 vCPUs (Intel Xeon), summing to 96 s."]}}